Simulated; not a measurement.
{"fragment": "SiHBr2", "formula": "SiHBr2", "face": "Mo(321)", "about": "Part of a network of reactions for the thermal atomic layer deposition of Mo on itself. The slab was cut from the crystal at rev-vdW-DF2's lattice (a = 3.149 Å), and is 8.2 Å thick, with its lowest 45% of atoms held. It has narrow (110) terraces, between close-packed steps. In rev-vdW-DF2's tests of this slab with Cl, CO and an adatom, a finer k-mesh than the energies' moved an energy of adsorption by up to 0.02 eV (0.9%), a wider cell (where the site was the same) by 0.010 eV (0.5%), and more held layers by 0.007 eV (0.4%), where the percentages are of those energies' mean size.", "method": "Plane-wave PAW DFT. rev-vdW-DF2 made the structures and vibrations, from starts that learned potentials proposed, and r²SCAN+rVV10, optB88-vdW and RPBE are single points on those structures. optB88-vdW is close kin to rev-vdW-DF2, so their agreement shows little, and RPBE has no dispersion, so it binds large fragments too weakly. A star marks what is adsorbed. Each fragment is alone in its cell on a clean face, where a film that grows is crowded and rough. Energies are electronic, with no zero-point energy unless they say so. The slab is Mo66, with its lowest 30 atoms held, in a cell of 1.11 nm² by 25 Å, with a dipole correction. Its k-mesh is 2×2 shifted for structures and 3×3 for energies, which are extrapolated from a Gaussian smearing of 0.2 eV. Each energy had a search for lower electronic states. rev-vdW-DF2's also tested for a magnet, and the other methods have spin only where it found one. Free molecules and solids were relaxed in rev-vdW-DF2 too, in cells and meshes of their own, and each method has one cutoff for them and the slab. Atoms count as bonded within 1.22 times the sum of their covalent radii plus 0.1 Å, and hollows of different stacking aren't told apart. Wavenumbers are with the slab held still, so by the reduced mass the stretch of a bond to one of its atoms is too low, by up to about half where that atom is much the lighter.", "search": "The learned potential PET-MAD relaxed 112 starts, which were made by docking it at random sites. Another learned potential relaxed 144 more starts. DFT relaxed 4 of the proposed structures.", "known_errors": ["Against 9 binding energies of H, O and small molecules on Ru, Rh and Ir, derived from measurements, the mean absolute error was 0.33 eV (29% of the mean size) in rev-vdW-DF2, 0.49 (43%) in r²SCAN+rVV10, 0.33 (29%) in optB88-vdW and 0.29 (25%) in RPBE. In rev-vdW-DF2, all of them were too strong. RPBE's error is mostly that of NH₃ and two alkanes, which it binds too weakly or not at all. In rev-vdW-DF2, 7 differences between them of over 0.2 eV (0.61 on average) were 25% off, and 100% had the right sign. So rev-vdW-DF2 missed our pass mark (0.2 eV and 25%, with differences under 50% off and 85% right in sign). Trends between faces are barely tested. No measured case had a halogen, a precursor or a large ligand, or was on Mo or a compound.", "A random 75 early fragments were searched again, about three times as hard and from another seed. In rev-vdW-DF2 that found a state over 0.1 eV lower (3% of a mean formation energy) in 6 of them, by at most 0.8 eV. The larger ones among them had had about 50 to 65 starts on PET-MAD, where later ones have 112."], "first_starts_that_became_something_else_on_PET-MAD": {"SiH* + 2 Br*": 49, "2 Br* + H* + Si*": 43, "SiHBr* + Br*": 15, "SiBr* + Br* + H*": 5}, "run_times": ["a search for a fragment's poses with the learned potential PET-MAD (70 atoms): 270 s on 16 vCPUs (AMD EPYC).", "relaxations with a learned potential, and not DFT (70 atoms): 19 s on one shared H100.", "rev-vdW-DF2 relaxation of a slab, 5 runs (66 to 70 atoms): 29 to 434 s each on 16 vCPUs (AMD EPYC, Intel Xeon).", "rev-vdW-DF2 single point on a slab, with a search for lower electronic states, 2 runs (66 atoms): 16 to 300 s each on 16 vCPUs (AMD EPYC).", "r²SCAN+rVV10 single point on a slab, with a search for lower electronic states (66 atoms): 117 s on 16 vCPUs (AMD EPYC).", "optB88-vdW single point on a slab, with a search for lower electronic states (66 atoms): 36 s on 16 vCPUs (AMD EPYC).", "RPBE single point on a slab, with a search for lower electronic states (66 atoms): 34 s on 16 vCPUs (AMD EPYC)."]}